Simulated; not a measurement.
{"formula": "ZnS", "space_group": "P3m1", "property": "piezoelectric response", "method": {"name": "r²SCAN, from the Berry phases and stresses of strained cells, the Born charges and the vibrations at Γ, at 0 K", "program": "dft", "known_error": "In our tests of r²SCAN on three crystals like wurtzite, d₃₃ was 2 to 20% from the measured one, and a soft crystal's coefficients, or those whose electrons' and atoms' parts largely cancel, can be much further off."}, "notes": ["The coefficients are the independent ones of one domain, in Voigt's notation, with x along a and y in the plane of a and b. e is for a held strain, and d for a free crystal. Both change sign in the inverted crystal.", "The remaining notes are on the crystal's structure and ground state.", "The gap in r²SCAN is typically 20 to 30% too narrow, by our tests."], "caution": "Some of these results are doubtful; see the notes after them.", "structure": {"cell": {"a": 3.81, "c": 56.043}, "sites": [["Zn", "1a", 0, 0, 0], ["Zn", "1a", 0, 0, 0.1112], ["Zn", "1a", 0, 0, 0.2778], ["Zn", "1a", 0, 0, 0.389], ["Zn", "1a", 0, 0, 0.6112], ["Zn", "1a", 0, 0, 0.7778], ["Zn", "1b", "1/3", "2/3", 0.0556], ["Zn", "1b", "1/3", "2/3", 0.2222], ["Zn", "1b", "1/3", "2/3", 0.4445], ["Zn", "1b", "1/3", "2/3", 0.5557], ["Zn", "1b", "1/3", "2/3", 0.7222], ["Zn", "1b", "1/3", "2/3", 0.8889], ["Zn", "1c", "2/3", "1/3", 0.1667], ["Zn", "1c", "2/3", "1/3", 0.3334], ["Zn", "1c", "2/3", "1/3", 0.5001], ["Zn", "1c", "2/3", "1/3", 0.6667], ["Zn", "1c", "2/3", "1/3", 0.8333], ["Zn", "1c", "2/3", "1/3", 0.9445], ["S", "1a", 0, 0, 0.0696], ["S", "1a", 0, 0, 0.2361], ["S", "1a", 0, 0, 0.3473], ["S", "1a", 0, 0, 0.5696], ["S", "1a", 0, 0, 0.7361], ["S", "1a", 0, 0, 0.9584], ["S", "1b", "1/3", "2/3", 0.0139], ["S", "1b", "1/3", "2/3", 0.1806], ["S", "1b", "1/3", "2/3", 0.4028], ["S", "1b", "1/3", "2/3", 0.5141], ["S", "1b", "1/3", "2/3", 0.6806], ["S", "1b", "1/3", "2/3", 0.8472], ["S", "1c", "2/3", "1/3", 0.1251], ["S", "1c", "2/3", "1/3", 0.2917], ["S", "1c", "2/3", "1/3", 0.4584], ["S", "1c", "2/3", "1/3", 0.6251], ["S", "1c", "2/3", "1/3", 0.7917], ["S", "1c", "2/3", "1/3", 0.9029]], "relaxed_in": "r²SCAN", "starting_structure": "a calculated one from the Materials Project"}, "values": {"largest_longitudinal_e_C_per_m2": 0.16, "largest_longitudinal_d_pC_per_N": 1.6, "largest_shear_d_pC_per_N": 2.7, "size_of_hydrostatic_d_pC_per_N": 0.1, "largest_longitudinal_g_mV_m_per_N": 21.0, "largest_thickness_coupling_k2_percent": 0.2, "largest_shear_thickness_coupling_k2_percent": 0.4, "largest_clamped_film_e31f_C_per_m2": 0.14, "largest_harvesting_figure_GPa": 0.27, "e_C_per_m2": {"e15": 0.08, "e22": -0.04, "e31": 0.09, "e33": -0.16}, "d_pC_per_N": {"d15": 2.6, "d22": -0.4, "d31": 0.9, "d33": -1.6}, "elastic_constants_GPa": {"C11": 130, "C12": 59.6, "C13": 45.4, "C33": 147, "C44": 30.7, "C14": 4.4}}, "ground_state": {"method": "r²SCAN", "program": "dft", "energy_above_hull_meV_per_atom": 0, "magnetic_order": "none"}, "notes_on_the_results": {"notes": ["The longitudinal e is largest in size along c, at −0.16 C/m². Of that, +0.76 comes from the electrons with the atoms held, and −0.92 from the atoms' shifts, which follow the vibration at 273 cm⁻¹ (67% S and 33% Zn, by kinetic energy).", "A plate's most nearly longitudinal thickness vibration has a coupling k² of up to 0.2%, with the plate's normal along c. Along it, the static permittivity with the cell held is 8.6, and the stiffness against stretching is 147 GPa. A shear thickness vibration's k² is up to 0.4%, with the normal along (x, y, z) = (0.00, −0.54, 0.84). Its motion is along (x, y, z) = (0.00, 0.88, 0.47), with an e of 0.12 C/m² in size and a stiffness at zero field of 45.0 GPa. The static permittivity along that normal is 8.5.", "In a film that its substrate holds in the plane, the transverse coefficient e₃₁,f, which is the charge on its faces for a stretch in the plane, is up to 0.14 C/m² in size, with the film's normal along (x, y, z) = (0.00, 0.88, 0.48). With that normal, e₃₁,f is −0.14 C/m² for a stretch along (x, y, z) = (0.00, −0.48, 0.88), against +0.05 for one across that. Of the −0.14, +0.67 comes from the electrons with the atoms held, and −0.81 from the atoms' shifts, to which the vibration at 274 cm⁻¹ (67% S and 33% Zn, by kinetic energy) gives −0.53. The harvesting figure e₃₁,f²/ε is up to 0.27 GPa, with the normal along (x, y, z) = (0.00, 0.88, 0.48), where the film's relative permittivity is 8.5.", "In size, the largest longitudinal d is 1.6 pC/N, along c. The largest voltage coefficient g of a plate with electrodes on its faces, which is d over the free crystal's permittivity, both along its normal, is 21.0 mV m/N, along c. The largest shear coefficient of any cut is 2.7 pC/N in size, with the field along a, and the shear in a plane that contains the field. The hydrostatic coefficient, which is the polarisation that an equal pressure on all sides gives, is 0.1 pC/N in size. For a field along the polar axis, in whichever sense gives the larger result, the least of the three principal strain coefficients is −0.9 pC/N.", "The electrons' and the atoms' parts largely cancel, so e and the figures that follow from it are rough.", "The lowest vibration at Γ, at 16 cm⁻¹, is too near zero to tell whether the crystal would distort."]}, "run_times": {"this_property": ["r²SCAN DFPT Γ-point phonons, permittivity and Born charges with their ground state (36 atoms, 49 k-points, further k-points of its own for the field's response): 13 min on 16 vCPUs (Intel Xeon).", "r²SCAN single point with Berry-phase polarisation, 5 runs (36 atoms, 49 k-points): 14 to 71 s each on 16 vCPUs (Intel Xeon), summing to 3.2 min.", "Together these used 4.5 vCPU-hours."]}}